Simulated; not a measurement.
{"material": "amorphous MgO on GaN", "family": "amorphous insulators on GaN and silicon carbide", "design": {"channel": "GaN", "host": "Mg", "guest": null, "share": 0.4, "nitrogen": 0}, "what": "one cell of amorphous MgO", "formula": "Mg66O66", "method": "Quenched from the melt with the learned potential PET-MAD, which also gave the vibrations, and relaxed with its cell in r²SCAN (our DFT code). The gap with vibrations is from one snapshot, so its difference from the gap at rest is noisy. A gap is at Γ. It passes over one filled level for every 20 anions, and up to as many empty ones that are spread over fewer than ten atoms. The optical permittivity is from r²SCAN in VASP.", "check_against_measurements": {"summary": "Barriers for holes were compared with 18 photoemission values from three groups, mostly of simple oxides on GaN. A change of insulator within one group's values was 0.63 eV off, against 1.03 eV for predicting no change, but among the metal oxides alone it was hardly better than predicting no change. Barriers for electrons failed the same check (1.6 eV off, no better than no change), and oxynitrides, the interface's own dipole and the other properties are unchecked.", "properties": {"barrier for holes": {"bar": "missed, with an error in a change of 0.63 eV, where 0.5 was allowed and predicting no change gives 1.03", "least_change_taken_as_resolved": "0.65 eV"}}, "failed": {"barrier for electrons": "an error in a change of 1.63 eV, against a bar of 0.50 and 1.60 for predicting no change"}}, "known_limit": "Against 12 measured cases on GaN and SiC, ten of this method's conduction edges were within about 0.8 eV, as often high as low. MgO's was about 3 eV too low, and that of an oxide of Al and Ti 1.5 eV too high. So a change in the barrier for electrons between insulators was no better than predicting none.", "caveats": ["By our own rule, a cell is partly crystallised if its cations' strongest Bragg peak is over half a perfect crystal's. Glassy ones have 0.15 to 0.4 of it, and some lie between.", "The hybrid's gaps of these glasses can miss those of real films by about 2 eV either way. Silica's is 9.9 eV against a measured 8.9 (Afanas'ev and Stesmans, 2000), and MgO's barriers on GaN are 2.3 eV for holes and 0.1 for electrons, against a measured 1.2 and 2.8 (Supardan and colleagues, 2019)."], "quench_ps": 13.8, "partly_crystallised": false, "density_g_cm3": 2.882, "optical_permittivity_zz": 2.896, "gap_ev": {"r2scan": 3.332, "hse06": 4.276, "dielectric_dependent_pbe0": 5.891, "dielectric_dependent_pbe0_with_vibrations": 5.617}, "cations": {"Mg": {"anions_around": 4.53, "median_bond_angstrom": 2.017}}, "largest_force_left_ev_angstrom": 0.025, "structure_from_learned_potential": {"lattice_angstrom": [[11.531, 0.0, 0.0], [0.0, 11.531, 0.0], [0.0, 0.0, 11.531]], "sites_fractional": [["Mg", 0.6664, 0.3449, 0.4507], ["Mg", 0.1063, 0.4374, 0.9386], ["Mg", 0.0117, 0.9812, 0.4073], ["Mg", 0.5001, 0.1815, 0.7917], ["O", 0.625, 0.4557, 0.3117], ["O", 0.8874, 0.7043, 0.8942], ["Mg", 0.0523, 0.6732, 0.9285], ["O", 0.2097, 0.6392, 0.3353], ["O", 0.1393, 0.6456, 0.5833], ["O", 0.147, 0.115, 0.6057], ["Mg", 0.83, 0.9023, 0.5553], ["Mg", 0.4322, 0.374, 0.9165], ["Mg", 0.1748, 0.8086, 0.6146], ["O", 0.8208, 0.1458, 0.9406], ["Mg", 0.7717, 0.0409, 0.0662], ["O", 0.6505, 0.1151, 0.7427], ["Mg", 0.9839, 0.1851, 0.573], ["Mg", 0.9938, 0.872, 0.1085], ["O", 0.606, 0.0627, 0.0147], ["O", 0.8178, 0.8785, 0.0974], ["Mg", 0.5026, 0.6528, 0.0341], ["Mg", 0.5252, 0.4081, 0.1695], ["Mg", 0.9857, 0.3016, 0.3446], ["O", 0.9422, 0.5166, 0.6751], ["Mg", 0.4472, 0.4678, 0.4092], ["Mg", 0.8014, 0.0482, 0.8006], ["Mg", 0.6651, 0.759, 0.6791], ["O", 0.3836, 0.3908, 0.2547], ["Mg", 0.3558, 0.6662, 0.2472], ["O", 0.661, 0.1654, 0.458], ["Mg", 0.9042, 0.7434, 0.3405], ["Mg", 0.8226, 0.5999, 0.7659], ["O", 0.7233, 0.8809, 0.8177], ["O", 0.0482, 0.3626, 0.4883], ["Mg", 0.8894, 0.8344, 0.7903], ["O", 0.7645, 0.3489, 0.6186], ["O", 0.1489, 0.571, 0.8435], ["O", 0.3079, 0.2108, 0.4302], ["O", 0.8146, 0.4935, 0.1586], ["Mg", 0.3352, 0.2243, 0.266], ["O", 0.5938, 0.3352, 0.8388], ["O", 0.5172, 0.6564, 0.198], ["O", 0.0616, 0.0251, 0.0781], ["O", 0.0407, 0.2959, 0.9977], ["O", 0.511, 0.4857, 0.018], ["Mg", 0.2932, 0.0723, 0.7411], ["Mg", 0.1197, 0.5169, 0.6886], ["Mg", 0.6453, 0.4905, 0.9105], ["O", 0.8362, 0.7444, 0.6527], ["O", 0.4403, 0.0101, 0.807], ["Mg", 0.807, 0.132, 0.3524], ["Mg", 0.1077, 0.6237, 0.1836], ["Mg", 0.1128, 0.5148, 0.4062], ["O", 0.679, 0.6488, 0.007], ["Mg", 0.7606, 0.339, 0.2099], ["Mg", 0.2293, 0.0193, 0.1638], ["Mg", 0.2449, 0.2282, 0.9866], ["O", 0.6309, 0.2822, 0.1213], ["O", 0.9616, 0.1436, 0.4111], ["Mg", 0.4463, 0.8379, 0.5362], ["O", 0.4062, 0.4931, 0.7867], ["Mg", 0.7482, 0.7967, 0.9673], ["O", 0.0207, 0.8715, 0.5639], ["O", 0.6434, 0.5897, 0.7444], ["O", 0.824, 0.3669, 0.3842], ["Mg", 0.0455, 0.1815, 0.13], ["Mg", 0.4262, 0.94, 0.2958], ["O", 0.093, 0.4423, 0.2463], ["O", 0.8648, 0.0602, 0.6264], ["O", 0.267, 0.6129, 0.1032], ["Mg", 0.7362, 0.8897, 0.2564], ["Mg", 0.8025, 0.53, 0.3323], ["O", 0.2836, 0.8219, 0.4912], ["Mg", 0.4772, 0.6418, 0.7724], ["Mg", 0.6653, 0.2214, 0.9573], ["O", 0.5218, 0.3724, 0.5447], ["O", 0.9119, 0.2583, 0.1985], ["O", 0.3822, 0.2135, 0.6747], ["O", 0.4852, 0.7934, 0.7003], ["O", 0.8559, 0.9051, 0.3846], ["O", 0.7458, 0.6927, 0.2967], ["Mg", 0.1374, 0.9624, 0.9252], ["Mg", 0.054, 0.9927, 0.6861], ["O", 0.2951, 0.4669, 0.4957], ["Mg", 0.2092, 0.3171, 0.5153], ["O", 0.3163, 0.8351, 0.2176], ["Mg", 0.8509, 0.5725, 0.0077], ["Mg", 0.4395, 0.0477, 0.9832], ["O", 0.4193, 0.0836, 0.2082], ["Mg", 0.5841, 0.9578, 0.7354], ["Mg", 0.8987, 0.4363, 0.5297], ["Mg", 0.9715, 0.6748, 0.5759], ["Mg", 0.2893, 0.6406, 0.4882], ["Mg", 0.274, 0.7891, 0.0543], ["O", 0.1115, 0.8052, 0.0005], ["O", 0.2111, 0.9095, 0.7481], ["Mg", 0.578, 0.1265, 0.1698], ["Mg", 0.9722, 0.4063, 0.1259], ["O", 0.0183, 0.5508, 0.0436], ["Mg", 0.5805, 0.7119, 0.3455], ["Mg", 0.6157, 0.4181, 0.6862], ["Mg", 0.6752, 0.5997, 0.1703], ["O", 0.7221, 0.0618, 0.231], ["O", 0.5793, 0.8802, 0.3327], ["O", 0.9739, 0.2416, 0.7416], ["Mg", 0.2576, 0.0516, 0.4683], ["Mg", 0.2989, 0.5637, 0.9249], ["Mg", 0.9867, 0.1606, 0.8996], ["O", 0.2664, 0.4014, 0.9861], ["Mg", 0.3644, 0.3961, 0.6539], ["O", 0.2126, 0.199, 0.1538], ["O", 0.1671, 0.9874, 0.3376], ["O", 0.1706, 0.1306, 0.8602], ["O", 0.9703, 0.976, 0.8317], ["O", 0.1993, 0.3734, 0.6827], ["Mg", 0.1407, 0.2367, 0.7367], ["O", 0.4098, 0.2093, 0.9399], ["O", 0.3942, 0.7139, 0.9181], ["O", 0.4552, 0.6533, 0.4397], ["Mg", 0.251, 0.4349, 0.1572], ["O", 0.3012, 0.9494, 0.9976], ["O", 0.4353, 0.012, 0.4795], ["Mg", 0.6045, 0.0005, 0.4505], ["Mg", 0.3625, 0.8603, 0.828], ["Mg", 0.8715, 0.3696, 0.7603], ["O", 0.6519, 0.8984, 0.5769], ["O", 0.9332, 0.5921, 0.4299], ["Mg", 0.4526, 0.1936, 0.5207], ["Mg", 0.1893, 0.8157, 0.3346], ["O", 0.0359, 0.7731, 0.2434], ["O", 0.8111, 0.4676, 0.8812], ["Mg", 0.7342, 0.1742, 0.6135]]}, "structure_after_r2scan": {"lattice_angstrom": [[11.454, -0.082, 0.126], [-0.082, 11.414, -0.099], [0.126, -0.099, 11.726]], "sites_fractional": [["Mg", 0.6734, 0.3345, 0.4568], ["Mg", 0.102, 0.4333, 0.936], ["Mg", 0.0197, 0.9863, 0.4108], ["Mg", 0.4996, 0.1777, 0.7926], ["O", 0.6216, 0.447, 0.3254], ["O", 0.8861, 0.7053, 0.8899], ["Mg", 0.0506, 0.6732, 0.9236], ["O", 0.2127, 0.6368, 0.336], ["O", 0.1398, 0.6479, 0.5787], ["O", 0.1481, 0.1037, 0.6069], ["Mg", 0.8295, 0.9039, 0.553], ["Mg", 0.431, 0.3705, 0.9189], ["Mg", 0.1767, 0.8133, 0.6059], ["O", 0.817, 0.1491, 0.9384], ["Mg", 0.7733, 0.0429, 0.0646], ["O", 0.6481, 0.111, 0.735], ["Mg", 0.9921, 0.1865, 0.5769], ["Mg", 0.994, 0.8698, 0.1114], ["O", 0.6052, 0.0563, 0.0179], ["O", 0.8176, 0.8772, 0.0955], ["Mg", 0.4988, 0.6489, 0.0367], ["Mg", 0.5228, 0.4153, 0.1741], ["Mg", 0.9855, 0.3081, 0.3442], ["O", 0.9415, 0.5213, 0.672], ["Mg", 0.4668, 0.4727, 0.4188], ["Mg", 0.7947, 0.0487, 0.803], ["Mg", 0.6613, 0.75, 0.6669], ["O", 0.3764, 0.399, 0.2559], ["Mg", 0.35, 0.6521, 0.2361], ["O", 0.6813, 0.1581, 0.456], ["Mg", 0.9029, 0.7518, 0.3408], ["Mg", 0.8206, 0.6006, 0.7646], ["O", 0.7191, 0.8808, 0.8178], ["O", 0.0535, 0.3831, 0.4777], ["Mg", 0.8841, 0.8349, 0.7881], ["O", 0.7722, 0.343, 0.6198], ["O", 0.1485, 0.5675, 0.8412], ["O", 0.307, 0.219, 0.4369], ["O", 0.8064, 0.4931, 0.158], ["Mg", 0.3346, 0.2296, 0.2742], ["O", 0.5935, 0.3306, 0.8405], ["O", 0.5175, 0.6438, 0.2006], ["O", 0.0633, 0.0249, 0.0867], ["O", 0.0329, 0.2948, 0.0018], ["O", 0.5103, 0.4814, 0.0195], ["Mg", 0.2918, 0.0604, 0.7442], ["Mg", 0.1187, 0.521, 0.6855], ["Mg", 0.643, 0.488, 0.9095], ["O", 0.8335, 0.7461, 0.651], ["O", 0.4388, 0.0028, 0.8081], ["Mg", 0.8199, 0.1201, 0.3457], ["Mg", 0.1054, 0.6215, 0.1716], ["Mg", 0.0902, 0.5336, 0.3941], ["O", 0.6772, 0.65, 0.0043], ["Mg", 0.7527, 0.3357, 0.2198], ["Mg", 0.2318, 0.0261, 0.1661], ["Mg", 0.2475, 0.2207, 0.9862], ["O", 0.6247, 0.2823, 0.1272], ["O", 0.9694, 0.1503, 0.4163], ["Mg", 0.4535, 0.8313, 0.5355], ["O", 0.4065, 0.4892, 0.7945], ["Mg", 0.746, 0.7996, 0.9643], ["O", 0.0203, 0.8701, 0.5563], ["O", 0.6439, 0.5848, 0.7412], ["O", 0.8265, 0.3763, 0.3869], ["Mg", 0.0425, 0.1843, 0.1299], ["Mg", 0.4178, 0.9393, 0.3022], ["O", 0.0815, 0.4485, 0.2399], ["O", 0.8723, 0.0568, 0.6324], ["O", 0.2653, 0.6107, 0.0957], ["Mg", 0.7346, 0.8939, 0.2523], ["Mg", 0.7935, 0.5342, 0.3343], ["O", 0.2898, 0.8248, 0.485], ["Mg", 0.4792, 0.6374, 0.7747], ["Mg", 0.6582, 0.2224, 0.9649], ["O", 0.5294, 0.3589, 0.554], ["O", 0.9063, 0.2544, 0.2055], ["O", 0.3729, 0.2106, 0.6875], ["O", 0.4842, 0.7872, 0.6995], ["O", 0.8563, 0.9185, 0.3809], ["O", 0.7447, 0.6998, 0.2942], ["Mg", 0.1337, 0.9622, 0.9295], ["Mg", 0.0454, 0.9916, 0.6865], ["O", 0.3234, 0.4761, 0.5095], ["Mg", 0.2146, 0.3451, 0.504], ["O", 0.3221, 0.8259, 0.2155], ["Mg", 0.8478, 0.5713, 0.0022], ["Mg", 0.4414, 0.0408, 0.9787], ["O", 0.4126, 0.0851, 0.2191], ["Mg", 0.5828, 0.9512, 0.732], ["Mg", 0.8988, 0.4409, 0.5288], ["Mg", 0.9717, 0.6807, 0.5748], ["Mg", 0.2955, 0.641, 0.4849], ["Mg", 0.2743, 0.7917, 0.0546], ["O", 0.111, 0.8026, 0.0023], ["O", 0.21, 0.9003, 0.7484], ["Mg", 0.574, 0.1222, 0.1717], ["Mg", 0.9614, 0.406, 0.1241], ["O", 0.0125, 0.5502, 0.0379], ["Mg", 0.5771, 0.7182, 0.3414], ["Mg", 0.622, 0.4079, 0.6902], ["Mg", 0.6811, 0.6115, 0.1646], ["O", 0.7231, 0.0646, 0.2261], ["O", 0.5756, 0.8865, 0.3286], ["O", 0.9867, 0.247, 0.7412], ["Mg", 0.2592, 0.0559, 0.4719], ["Mg", 0.2966, 0.5603, 0.9245], ["Mg", 0.9862, 0.1658, 0.8937], ["O", 0.2617, 0.3954, 0.9815], ["Mg", 0.3658, 0.3986, 0.6588], ["O", 0.2117, 0.2149, 0.1574], ["O", 0.1763, 0.988, 0.3382], ["O", 0.1703, 0.1293, 0.8598], ["O", 0.968, 0.9756, 0.8346], ["O", 0.1974, 0.377, 0.6709], ["Mg", 0.1597, 0.2338, 0.7301], ["O", 0.4143, 0.2041, 0.9445], ["O", 0.397, 0.7142, 0.9196], ["O", 0.4724, 0.6628, 0.4565], ["Mg", 0.2406, 0.4138, 0.1546], ["O", 0.2956, 0.9567, 0.0065], ["O", 0.4369, 0.0193, 0.4889], ["Mg", 0.6048, 0.0021, 0.4508], ["Mg", 0.3612, 0.8496, 0.8201], ["Mg", 0.8769, 0.3704, 0.7562], ["O", 0.65, 0.8934, 0.5713], ["O", 0.9261, 0.6036, 0.4291], ["Mg", 0.4443, 0.196, 0.533], ["Mg", 0.1933, 0.8129, 0.332], ["O", 0.0373, 0.7705, 0.2425], ["O", 0.8094, 0.4664, 0.8765], ["Mg", 0.7413, 0.1672, 0.611]]}, "run_times": ["r²SCAN and HSE06 on the channel's crystal in our DFT code (4 atoms): 11 s on 16 vCPUs (Intel Xeon).", "melt, quench and vibrations of the glass with PET-MAD, 6 runs (132 atoms): 2,167 to 2,276 s each on 4 vCPUs (AMD EPYC).", "r²SCAN relaxation of the glass in our DFT code, 6 runs (132 atoms): 111 to 925 s each on 16 vCPUs (AMD EPYC, Intel Xeon).", "levels of the glass in our DFT code, once with HSE06 and twice with dielectric-dependent PBE0, 6 runs (132 atoms): 323 to 548 s each on 16 vCPUs (AMD EPYC).", "melt and quench of the insulator on the channel with PET-MAD, 10 runs (315 atoms): 756 to 2,116 s each on 16 vCPUs (AMD EPYC, Intel Xeon).", "r²SCAN relaxation of the stack in our DFT code, 10 runs (405 atoms): 213 to 817 s each on 16 vCPUs (AMD EPYC, Intel Xeon)."]}